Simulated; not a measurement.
{"material": "amorphous La₃₉Si₃₂Al₂₉ oxynitride with 47% N", "family": "silicate glasses and oxynitrides", "design": {"base": "Si", "second": "Al", "second_percent": 29, "third": "La", "third_percent": 39, "fourth": null, "fourth_percent": 0, "nitrogen": 47}, "nominal_atomic_percent": {"Al": 12.37, "La": 16.64, "N": 26.95, "O": 30.39, "Si": 13.65}, "method": "One cell of this glass, which learned potentials quenched from the melt and DFT then relaxed. One cell's values scatter about the glass's. Springs kept the hot anions from pairing. So fast a quench leaves more disorder than a real glass has, and the composition may really crystallise or unmix. VASP then calculated the cells in r²SCAN+rVV10 at one k-point, without spin. A cell counts as relaxed if no force is over 0.15 eV/Å. A learned potential proposes how the ions follow a strain or a field, and directions in which it slides are pinned. That can leave one cell's modulus a fifth too high. The moduli are Voigt's averages, an upper bound. Neighbours are counted within 1.32 times the cation's usual distance to its three nearest anions, and their means are over the cations. The mean bond length averages each kind of bond's median. The formation energy is from the elements' crystals and molecules, whose runs had their own cutoff and k-meshes, with no correction. The electrons' responses are plain r²SCAN's. The spectrum is of independent electrons on a finer mesh, with the empty bands raised by HSE06's shift. Tauc's line is fitted where α is 30,000 to 200,000 per cm, and no gap is given where it ends well below the cells' lowest transitions. The index is at 633 nm, from ε∞ in a finite field, with that spectrum's dispersion.", "check_against_measurements": {"summary": "Against measurements on dense films and bulk glasses of oxides and oxynitrides, this method's mean error, and its root-mean-square error in a change, were: density 1% low and 5% (45 cases); Young's modulus 18% low and 21% (29 cases); index 1% high and 3% (34 cases); dielectric constant κ 3% low and 37% (76 cases); Tauc gap 13% low and 23% (31 cases, and 1 with no value). Over amorphous materials of all sorts, they were 1% high and 2% for 50 bond lengths, and 1% high and 13% for 53 coordination numbers. No formation energy or thermal conductivity was compared.", "properties": {"density": {"bar": "met", "least_change_taken_as_resolved": "12%"}, "Young's modulus": {"bar": "missed, with an error in a change of 21% (23% among films), against a bar of 11% and 64% for predicting no change", "least_change_taken_as_resolved": "26%"}, "refractive index": {"bar": "missed, with an error in a change of 4.1% among films, against a bar of 3.5% and 19% for predicting no change", "least_change_taken_as_resolved": "7%"}, "dielectric constant κ": {"bar": "missed, with an error in a change of 37% (45% among films), against a bar of 15% and 90% for predicting no change", "least_change_taken_as_resolved": "45%"}, "Tauc gap": {"bar": "missed, with an error in a change of 23%, against a bar of 9% and 39% for predicting no change", "least_change_taken_as_resolved": "26%"}, "mean bond length": {"bar": "missed, with an error in a change of 2.7% among films, against a bar of 2% and 22% for predicting no change", "least_change_taken_as_resolved": "4%"}, "mean coordination number": {"bar": "missed, with an error in a change of 13% (15% among films), against a bar of 10% and 69% for predicting no change", "least_change_taken_as_resolved": "17%"}}}, "known_limit": "In the comparison with measurements, five of nine films with much La or Zr had a calculated κ of 1.6 to 1.8 times the measured one, though two of LaLuO₃ had a third too little. So a rise in κ that comes from adding either may not be real.", "atoms_in_the_cell": {"Al": 13, "La": 17, "N": 28, "O": 31, "Si": 14}, "density_g_per_cm3": 4.698, "youngs_modulus_gpa": 112.744, "mean_coordination": 5.091, "mean_bond_length_angstrom": 2.162, "formation_energy_ev_per_atom": -2.454, "static_dielectric_constant": 15.33, "refractive_index": 2.064, "tauc_gap_ev": 3.753, "bulk_modulus_gpa": 94.009, "shear_modulus_gpa": 43.359, "electronic_dielectric_constant": 4.105, "hse06_gap_between_levels_at_gamma_ev": 3.768, "failures": [], "structure_from_the_learned_potential": {"cubic_cell_side_angstrom": 11.22, "positions_angstrom": {"Al": [[8.018, 8.65, 6.672], [9.027, 6.754, 4.317], [8.483, 1.202, 9.732], [5.49, 6.497, 0.23], [5.767, 2.169, 3.371], [7.982, 3.497, 4.737], [9.265, 9.513, 8.998], [3.978, 4.501, 2.068], [0.046, 2.245, 10.217], [1.129, 4.767, 0.672], [6.591, 1.356, 0.742], [10.824, 8.584, 6.187], [4.621, 7.557, 2.575]], "La": [[4.472, 4.827, 5.572], [9.73, 1.134, 6.712], [6.033, 3.541, 8.963], [6.154, 9.696, 10.938], [0.933, 7.462, 3.06], [9.951, 10.695, 0.868], [1.835, 7.196, 8.163], [11.038, 7.469, 11.097], [3.608, 8.673, 5.573], [2.642, 10.568, 9.199], [7.355, 10.716, 4.024], [3.29, 2.073, 0.167], [2.108, 2.837, 7.494], [3.473, 10.7, 2.472], [8.483, 4.511, 0.337], [6.15, 11.038, 7.397], [5.764, 7.214, 8.374]], "N": [[3.649, 3.602, 9.266], [2.016, 8.59, 10.163], [8.189, 6.813, 7.419], [10.548, 5.694, 4.412], [1.27, 5.279, 9.942], [0.648, 3.368, 3.334], [10.273, 1.317, 2.336], [8.972, 3.809, 3.01], [1.616, 4.611, 5.763], [6.324, 8.278, 3.174], [2.585, 10.965, 4.93], [2.923, 4.361, 0.611], [9.764, 5.712, 9.636], [3.066, 2.584, 5.022], [6.226, 8.577, 5.985], [6.064, 5.152, 7.254], [7.324, 1.516, 2.428], [3.887, 6.43, 10.199], [0.984, 7.453, 5.677], [8.662, 1.724, 4.713], [10.331, 8.335, 8.016], [7.384, 6.152, 4.894], [10.926, 5.435, 1.626], [4.976, 0.368, 0.666], [11.187, 3.134, 8.633], [10.989, 5.725, 7.428], [5.086, 0.61, 4.238], [4.424, 8.279, 0.788]], "O": [[5.037, 5.894, 1.862], [7.67, 0.27, 10.97], [11.143, 10.243, 5.676], [4.701, 2.91, 2.17], [8.055, 9.672, 1.88], [0.056, 9.014, 1.695], [9.385, 8.977, 10.638], [9.556, 2.216, 10.674], [1.384, 1.082, 10.129], [0.595, 2.956, 0.633], [3.188, 8.464, 3.257], [8.214, 10.494, 6.273], [4.09, 0.983, 6.899], [3.802, 6.939, 7.093], [7.57, 9.237, 8.461], [4.758, 6.82, 4.408], [4.875, 9.812, 8.91], [7.485, 1.586, 8.325], [9.634, 0.024, 9.0], [8.438, 4.157, 6.304], [1.834, 1.139, 2.002], [6.484, 5.485, 10.352], [6.874, 2.838, 11.028], [9.284, 8.241, 5.304], [6.216, 3.431, 4.529], [8.858, 7.229, 2.63], [2.003, 9.636, 7.185], [1.012, 0.861, 7.011], [2.002, 6.895, 1.012], [7.053, 7.466, 0.668], [2.965, 4.801, 3.475]], "Si": [[7.622, 8.101, 2.066], [2.004, 3.723, 4.344], [3.719, 1.029, 5.253], [9.697, 6.683, 8.161], [3.044, 7.657, 11.174], [0.405, 5.801, 5.791], [3.042, 4.906, 10.187], [8.898, 2.038, 3.021], [10.552, 4.562, 3.083], [11.084, 4.776, 8.923], [1.395, 10.792, 6.113], [0.525, 2.103, 2.158], [7.548, 5.512, 6.52], [6.286, 7.451, 4.686]]}}, "structure_relaxed_by_dft": {"cubic_cell_side_angstrom": 11.218, "positions_angstrom": {"Al": [[8.028, 8.65, 6.684], [9.023, 6.747, 4.304], [8.477, 1.219, 9.756], [5.474, 6.511, 0.234], [5.773, 2.151, 3.396], [7.995, 3.496, 4.728], [9.263, 9.528, 9.0], [3.99, 4.484, 2.07], [0.04, 2.247, 10.211], [1.151, 4.778, 0.671], [6.584, 1.346, 0.761], [10.812, 8.599, 6.163], [4.633, 7.553, 2.57]], "La": [[4.474, 4.844, 5.575], [9.716, 1.196, 6.74], [6.044, 3.545, 8.979], [6.17, 9.696, 10.905], [0.956, 7.441, 3.065], [9.981, 10.692, 0.858], [1.828, 7.204, 8.166], [11.013, 7.44, 11.109], [3.621, 8.684, 5.574], [2.626, 10.577, 9.192], [7.403, 10.694, 4.041], [3.278, 2.067, 0.17], [2.11, 2.835, 7.49], [3.474, 10.721, 2.504], [8.447, 4.52, 0.373], [6.155, 11.045, 7.387], [5.76, 7.205, 8.379]], "N": [[3.662, 3.586, 9.247], [1.989, 8.595, 10.178], [8.173, 6.808, 7.414], [10.548, 5.689, 4.405], [1.274, 5.259, 9.92], [0.645, 3.363, 3.331], [10.261, 1.332, 2.298], [8.966, 3.81, 3.007], [1.611, 4.609, 5.763], [6.333, 8.283, 3.162], [2.585, 10.975, 4.937], [2.945, 4.35, 0.598], [9.762, 5.708, 9.628], [3.073, 2.588, 5.037], [6.234, 8.593, 5.977], [6.061, 5.139, 7.245], [7.314, 1.499, 2.444], [3.873, 6.427, 10.174], [0.979, 7.456, 5.673], [8.678, 1.724, 4.709], [10.289, 8.351, 7.983], [7.374, 6.157, 4.892], [10.932, 5.431, 1.619], [4.964, 0.362, 0.64], [11.167, 3.124, 8.61], [10.973, 5.732, 7.418], [5.104, 0.602, 4.282], [4.435, 8.237, 0.767]], "O": [[5.047, 5.879, 1.866], [7.667, 0.273, 10.985], [11.128, 10.256, 5.654], [4.705, 2.888, 2.187], [8.09, 9.673, 1.886], [0.043, 8.985, 1.717], [9.39, 8.969, 10.633], [9.55, 2.251, 10.677], [1.361, 1.059, 10.153], [0.615, 2.96, 0.627], [3.195, 8.473, 3.234], [8.243, 10.496, 6.309], [4.084, 0.987, 6.926], [3.803, 6.946, 7.089], [7.563, 9.241, 8.482], [4.753, 6.839, 4.395], [4.86, 9.797, 8.881], [7.483, 1.596, 8.341], [9.632, 0.04, 9.029], [8.456, 4.165, 6.289], [1.829, 1.13, 2.006], [6.467, 5.486, 10.358], [6.877, 2.832, 11.051], [9.27, 8.234, 5.287], [6.226, 3.424, 4.536], [8.835, 7.191, 2.613], [1.99, 9.629, 7.172], [1.002, 0.854, 7.031], [2.003, 6.862, 1.004], [7.054, 7.479, 0.654], [2.962, 4.793, 3.466]], "Si": [[7.627, 8.108, 2.054], [2.003, 3.717, 4.348], [3.726, 1.033, 5.268], [9.681, 6.69, 8.156], [3.034, 7.648, 11.161], [0.405, 5.806, 5.787], [3.048, 4.894, 10.169], [8.891, 2.031, 3.008], [10.547, 4.563, 3.073], [11.079, 4.769, 8.91], [1.382, 10.795, 6.106], [0.522, 2.108, 2.146], [7.542, 5.507, 6.509], [6.289, 7.464, 4.678]]}}, "run_times": ["melt and quench on the learned potential PET-MAD-S 1.6 (with VASP's single points, to correct its pressure), 6 runs (101 to 103 atoms): 6,957 to 11,272 s each on 4 vCPUs (AMD EPYC).", "r²SCAN+rVV10 relaxation in VASP, 6 runs (101 to 103 atoms): 477 to 1,754 s each on 16 vCPUs (AMD EPYC, Intel Xeon).", "r²SCAN response to a field in VASP, 4 runs (101 to 103 atoms): 2,200 to 3,577 s each on 16 vCPUs (AMD EPYC).", "r²SCAN+rVV10 force constants in VASP, 4 runs (101 to 103 atoms): 580 to 1,384 s each on 16 vCPUs (AMD EPYC, Intel Xeon).", "r²SCAN+rVV10 elastic constants in VASP, 6 runs (101 to 103 atoms): 1,128 to 2,119 s each on 16 vCPUs (AMD EPYC, Intel Xeon).", "HSE06 levels in VASP, 4 runs (101 to 103 atoms): 283 to 389 s each on 16 vCPUs (AMD EPYC, Intel Xeon).", "r²SCAN optical spectrum in VASP, 4 runs (101 to 103 atoms): 677 to 1,428 s each on 16 vCPUs (AMD EPYC, Intel Xeon)."]}